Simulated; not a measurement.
{"formula": "Sr2Rh3PtGa4", "space_group": "P-4m2", "property": "Bader charges", "method": {"name": "r²SCAN, with Bader's analysis of the density", "program": "our DFT code", "known_error": "In our tests on over 100 crystals, our DFT code's and VASP's mean charges of an element differed by 0.01 e in the median, and by about 0.3 e at most, in perchlorates, where our DFT code's match a calculation with all the electrons."}, "notes": ["Sites are numbered by element in the order of the structure's list, and are given only where an element's atoms differ by 0.05 e or more.", "A Bader charge is not an oxidation state: in a salt it's usually smaller, and in an alloy it also counts how the atoms share the space.", "Our own script averages the atoms' charges, and gives any maximum of the density on a bond between two like atoms of a non-metal or metalloid to those atoms.", "Electrons between the atoms, as in an electride, count as an atom's unless the density has a maximum there.", "The values leave out spin–orbit coupling."], "structure": {"cell": {"a": 4.313, "c": 10.248}, "sites": [["Sr", "2g", 0, 0.5, 0.246], ["Rh", "1a", 0, 0, 0], ["Rh", "2g", 0, 0.5, 0.6244], ["Pt", "1b", 0.5, 0.5, 0], ["Ga", "1c", 0.5, 0.5, 0.5], ["Ga", "1d", 0, 0, 0.5], ["Ga", "2g", 0, 0.5, 0.8721]], "relaxed_in": "r²SCAN", "starting_structure": "a calculated one from the Alexandria database"}, "values": {"mean_charges_e": {"Sr": 1.41, "Rh": -0.97, "Pt": -1.09, "Ga": 0.29}, "charges_of_unlike_sites_e": {"Rh1": -0.65, "Rh2": -1.12}, "mean_basin_volumes_Å3": {"Sr": 17.6, "Rh": 22.9, "Pt": 23.8, "Ga": 15.7}}, "ground_state": {"method": "r²SCAN", "program": "our DFT code", "energy_above_hull_meV_per_atom": 40, "magnetic_order": "none"}, "run_times": {"this_property": ["Our DFT code, r²SCAN single point with Bader charges (10 atoms, 486 k-points): 43 s on 4 vCPUs (AMD EPYC)."]}}